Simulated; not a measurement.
{"what": "The passage of one Sn atom through graphene with a divacancy rebuilt as three pentagons and three heptagons.", "series": ["Metals through graphene with a divacancy rebuilt as three pentagons and three heptagons (the metal changes)", "Sn through openings in graphene (the opening changes)"], "method": "Plane-wave PAW DFT in our DFT code, with a smooth cutoff about 390 eV, Gaussian smearing of 0.05 eV, a dipole correction and a search for lower electronic states at each minimum and top. Structures, and every value that names no other method, are from r²SCAN+rVV10 on a shifted 2×2 k-mesh, at its own lattice constant. The values of HSE06+rVV10, rev-vdW-DF2, RPBE are single points at those structures, and not their own minima or saddles. HSE06's rVV10 has our DFT code's own fitted damping. RPBE has no dispersion. Each value under energies includes the change that r²SCAN+rVV10 gave on a shifted 4×4 k-mesh. The periodic cell is neutral, with one guest, and the sheet free-standing, with no substrate, metal film or field. Energies are static, with no zero-point or thermal terms, and with collinear spin and no spin–orbit coupling.", "search": "The learned potential PET-MAD-S 1.6 proposed the structures: it dropped the atom on up to ten spots of each face (or of one, where they're alike) and put it at 16 random places in the sheet, all within 2.3 Å of the defect's middle, and relaxed 5 ways through, of which 1 had its minima relaxed in DFT. The minima and tops given here were then relaxed in r²SCAN+rVV10, with every atom free and the cell fixed, the tops by a climbing elastic band. The atom was also dropped into the widest channel in r²SCAN+rVV10 itself. The path is the lowest over all those hops, which may be joined through copies by symmetry. Hops that looked far lower than the highest weren't climbed. No path was tried on which the atom stays behind in place of one of the sheet's, so a lower route may exist.", "lab_check": "The barriers are unchecked, as we found no measured one for a metal's passage through a known opening. Against related measurements, mostly on supported sheets or bulk crystals, r²SCAN+rVV10 missed two of our marks. Taking a top under the free atom's energy plus 0.3 eV as passable, it gave 4 of 5 reported outcomes (3 of them inferred with DFT's help), but not the only one that was blocked, Au at bilayer silica. For K on graphene it gave a binding 46% (0.46 eV) stronger, and a height just over 7% lower, than those on graphite, against marks of 25% and 7%. It met our marks on 6 bond lengths in graphene's holes (1.2% off on average; 4 are EXAFS fits of N-doped carbon powders) and on adatoms' sites and magnetism (5 of 6 right, but not Co's site).", "known_errors": "The search can miss a lower path or minimum. A second one, with other random starts and twice the effort, moved 5 of 58 random cases' barriers by over 0.1 eV: one down by 0.4 eV (53%), and four up by 8 to 14%. Another learned potential led DFT to a barrier over 0.1 eV lower in 2 of 27 (by 4 to 5%), and to such a deeper minimum in 1 of 28 (by 7% of its binding). Cells about twice as large moved 10 barriers by 0.05 eV on average (1.5% of their mean, but 45% of the smallest), and their binding energies by up to 7%, though the cases that depend most on the k-mesh weren't among them. In 4 cases VASP, on the same structures, differed by up to 0.02 eV in the barrier (at most 8%) and up to 0.13 eV in the binding energy (29% of that one).", "definitions": "A minimum counts if the guest has pulled none of the sheet's atoms from its place and lies within 3.1 Å of the defect's axis, or else only where no other was found. A landing is the lowest such one that an atom dropped from that side relaxed into, which can lie within the sheet, or at which the proposed paths stopped at over 0.5 Å from the middle on that side, if the way from there has the same top. A barrier is the path's top over that landing, so it leaves out the energy to get away again afterwards. The binding energy is the free atom's and the empty sheet's, less that of the deepest minimum that counts, which needn't lie on the path. A height is over the sheet's middle plane, as that lies about the atom. The solid metal is β-Sn.", "empty_sheet": {"cell": "C70", "unstrained_lattice_constant_A": 2.455, "faces_are_alike": true, "widest_straight_channel_radius_to_the_nuclei_A": 1.59, "buckling_A": 0.01, "cell_moment_muB": {"r²SCAN+rVV10": 0.0, "HSE06+rVV10": 0.0, "rev-vdW-DF2": 0.0, "RPBE": 0.0}, "about_the_moments": "On the finer k-mesh r²SCAN+rVV10 gives the cell 0.72 μB, so these moments, and the splitting of any levels, come partly from the coarser one.", "work_function_of_the_upper_face_eV": 4.74, "about": "This is the lowest form that was found from starts near the plain cut. One whose atoms have hopped to other sites could be lower."}, "free_atom_moment_muB": {"r²SCAN+rVV10": 2.0, "HSE06+rVV10": 2.0, "rev-vdW-DF2": 2.0, "RPBE": 2.0}, "energies": {"barrier_from_above_eV": {"r²SCAN+rVV10": 7.35, "HSE06+rVV10": 7.62, "rev-vdW-DF2": 7.43, "RPBE": 7.45}, "binding_energy_eV": {"r²SCAN+rVV10": 2.4, "HSE06+rVV10": 2.69, "rev-vdW-DF2": 2.37, "RPBE": 1.67}, "top_over_the_free_atom_eV": {"r²SCAN+rVV10": 4.95, "HSE06+rVV10": 4.94, "rev-vdW-DF2": 5.06, "RPBE": 5.78}, "deepest_minimum_over_the_solid_metal_eV": {"r²SCAN+rVV10": 0.99}, "top_over_the_solid_metal_eV": {"r²SCAN+rVV10": 8.34}, "deepest_minimum_over_an_adatom_on_the_perfect_sheet_eV": {"r²SCAN+rVV10": -1.94, "HSE06+rVV10": -2.23, "rev-vdW-DF2": -1.9, "RPBE": -1.7}, "top_over_an_adatom_on_the_perfect_sheet_eV": {"r²SCAN+rVV10": 5.41, "HSE06+rVV10": 5.39, "rev-vdW-DF2": 5.53, "RPBE": 5.75}}, "agreement": {"barrier_from_above": "The 4 functionals span 0.27 eV (4% of r²SCAN+rVV10's value), and agree on the sign.", "binding_energy": "The 4 functionals span 1.02 eV (43% of r²SCAN+rVV10's value), and agree on the sign.", "top_over_the_free_atom": "The 4 functionals span 0.84 eV (17% of r²SCAN+rVV10's value), and agree on the sign."}, "rates": {"about": "log₁₀ of the passages a second of an atom at the upper landing, by Arrhenius's law with an assumed, and not calculated, attempt frequency of 10¹³ per second. It leaves out getting away on the far side, and the atom's leaving by easier ways.", "at_100_C": {"r²SCAN+rVV10": -86.3, "HSE06+rVV10": -89.9, "rev-vdW-DF2": -87.3, "RPBE": -87.6, "spread_in_decades": 3.6}, "at_400_C": {"r²SCAN+rVV10": -42.0, "HSE06+rVV10": -44.0, "rev-vdW-DF2": -42.6, "RPBE": -42.8, "spread_in_decades": 2.0}}, "landing_from_above": {"height_A": 2.12, "nearest_neighbours_A": {"C": [2.26]}, "guest_hirshfeld_moment_muB": 0.0, "guest_bader_charge_e": 0.86, "largest_move_of_a_sheet_atom_A": 0.18, "cell_moment_muB": {"r²SCAN+rVV10": 0.0, "HSE06+rVV10": 0.0, "rev-vdW-DF2": 0.0, "RPBE": 0.0}, "work_function_of_the_upper_face_eV": 3.83}, "top_of_the_path": {"height_A": 0.03, "nearest_neighbours_A": {"C": [2.01, 2.04, 2.05, 2.08, 2.34]}, "guest_hirshfeld_moment_muB": 0.0, "guest_bader_charge_e": 1.67, "sheet_bonds_opened": ["C–C from 1.52 to 2.96 Å", "C–C from 1.52 to 3.05 Å"], "largest_move_of_a_sheet_atom_A": 1.16, "cell_moment_muB": {"r²SCAN+rVV10": 0.0, "HSE06+rVV10": 0.0, "rev-vdW-DF2": 0.0, "RPBE": 0.0}, "work_function_of_the_upper_face_eV": 4.49, "energy_of_bending_the_sheet_alone_eV": 10.26}, "path": {"about": "From above to below, in r²SCAN+rVV10, without the finer mesh. Energies count from the landing from above, and the images' include the smearing's entropy.", "steps": [{"minimum_eV": 0.0, "height_A": 2.12, "nearest_neighbours_A": {"C": [2.26]}}, {"hop": "climbed", "top_eV": 7.37, "images_height_A": [2.12, 2.1, 1.86, 1.19, 0.03, -1.31, -1.94, -2.0, -2.12], "images_eV": [0.0, 0.55, 3.2, 6.48, 7.37, 6.21, 1.9, 0.59, 0.0], "images_cell_moment_muB": [0, 0, 0, 0, 0, 0, 0, 0, 0]}, {"minimum_eV": 0.0, "height_A": -2.12, "nearest_neighbours_A": {"C": [2.26]}}], "crosses_this_far_from_the_axis_A": 1.5}, "structures": {"about": "Cartesian positions in Å, from r²SCAN+rVV10, of the guest and of 24 of the sheet's atoms about its way.", "cell": [[14.728, 0.0, 0.0], [-7.364, 12.755, 0.0], [0.0, 0.0, 14.0]], "empty": ["C -1.27 3.60 0.00", "C -0.17 2.70 0.00", "C 2.36 -2.65 0.00", "C 2.42 -1.20 0.00", "C 2.42 1.20 0.00", "C 3.75 0.69 0.00", "C 1.12 3.37 0.00", "C 2.36 2.65 0.00", "C 3.75 -0.70 0.00", "C -4.77 -1.42 0.00", "C -4.78 1.42 0.00", "C -3.47 0.72 0.00", "C -2.48 -2.90 0.00", "C -1.27 -3.59 0.00", "C -3.48 -0.72 0.00", "C -2.25 -1.50 0.00", "C -2.25 1.50 0.00", "C -2.48 2.90 0.00", "C -0.17 -2.70 0.00", "C 1.12 -3.37 0.00", "C 0.00 0.00 0.00", "C 1.49 0.00 0.00", "C -0.74 1.29 0.00", "C -0.74 -1.29 0.00"], "landing_from_above": ["Sn 0.00 0.01 2.07", "C -1.27 3.60 0.01", "C -0.16 2.73 0.01", "C 2.37 -2.66 0.00", "C 2.44 -1.23 0.01", "C 2.44 1.23 0.01", "C 3.75 0.70 0.01", "C 1.12 3.39 0.00", "C 2.37 2.66 0.00", "C 3.75 -0.70 0.01", "C -4.78 -1.42 0.00", "C -4.78 1.42 0.00", "C -3.49 0.72 0.00", "C -2.48 -2.89 0.00", "C -1.27 -3.60 0.00", "C -3.49 -0.72 0.00", "C -2.28 -1.50 0.00", "C -2.28 1.50 0.01", "C -2.48 2.89 0.01", "C -0.16 -2.73 0.01", "C 1.12 -3.39 0.00", "C 0.00 0.00 -0.18", "C 1.48 0.00 0.04", "C -0.74 1.29 0.04", "C -0.74 -1.29 0.03"], "top_of_the_path": ["Sn -1.52 0.02 0.06", "C -1.30 3.42 -0.09", "C -0.09 2.63 -0.52", "C 2.45 -2.67 -0.50", "C 2.64 -1.22 -0.58", "C 2.63 1.23 -0.53", "C 3.89 0.71 -0.27", "C 1.19 3.38 -0.44", "C 2.45 2.69 -0.46", "C 3.89 -0.71 -0.30", "C -5.04 -1.47 0.79", "C -5.01 1.47 0.74", "C -3.82 0.76 0.98", "C -2.55 -2.82 0.35", "C -1.28 -3.42 -0.07", "C -3.85 -0.75 0.97", "C -2.69 -1.48 0.72", "C -2.64 1.50 0.91", "C -2.52 2.82 0.40", "C -0.06 -2.64 -0.45", "C 1.19 -3.40 -0.48", "C 0.55 0.00 -1.02", "C 1.87 0.03 -0.78", "C -0.26 1.30 -0.99", "C -0.15 -1.25 -0.77"]}, "run_times": ["relaxation with r²SCAN+rVV10 in our DFT code (2 atoms): 4 s on 8 vCPUs (AMD EPYC).", "starting structures, relaxed by the learned potential PET-MAD-S 1.6 (70 atoms): 69 s on 4 vCPUs (AMD EPYC).", "r²SCAN+rVV10 relaxations in our DFT code, with searches for lower electronic states, 9 runs (70 to 71 atoms): 52 to 623 s each on 16 vCPUs (AMD EPYC, Intel Xeon).", "a search for resting places and paths, by the learned potential PET-MAD-S 1.6 (71 atoms): 494 s on 8 vCPUs (Intel Xeon).", "r²SCAN+rVV10 climbing elastic band in our DFT code, with a search for lower electronic states at its top (71 atoms): 506 s on 16 vCPUs (AMD EPYC).", "single points in our DFT code, with searches for lower electronic states, by r²SCAN+rVV10, rev-vdW-DF2, RPBE, 4 runs (1 to 71 atoms): 168 to 638 s each on 16 vCPUs (AMD EPYC, Intel Xeon).", "HSE06+rVV10 single point in our DFT code, started from r²SCAN+rVV10's, with searches for lower electronic states, 3 runs (1 to 71 atoms): 22 to 37 s each on one H100.", "single points in our DFT code, with searches for lower electronic states, by r²SCAN+rVV10 (70 atoms): 623 s on 16 vCPUs (Intel Xeon).", "HSE06+rVV10 single point in our DFT code, started from r²SCAN+rVV10's, with searches for lower electronic states (70 atoms): 21 s on one H200.", "r²SCAN+rVV10 relaxation of the solid metal in our DFT code (2 atoms): 16 s on 8 vCPUs (AMD EPYC)."]}